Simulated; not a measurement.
{"formula": "Sr5Ca3Mn7FeO24", "space_group": "Cm", "property": "magnetic moments under pressure", "method": {"name": "r²SCAN+U (U = 1.7 eV on Mn and 2.5 eV on Fe), from cells of slightly less and more volume with the shape and atoms relaxed, at 0 K", "program": "dft", "known_error": "In our tests of r²SCAN on three strongly magnetic metals, the net moment's fall with pressure was within 12% of the measured one in two of them, but three times too small in YFe₂, and in 29 crystals whose d ln m/d ln V was 1 or more, another meta-GGA found no magnetic order in half, and typically differed by a factor of two in the rest."}, "notes": ["The remaining notes are on the crystal's structure and ground state.", "r²SCAN+U can choose the wrong magnetic order, or give one to a crystal that really has none."], "caution": "Some of these results are doubtful; see the notes after them.", "structure": {"cell": {"a": 10.755, "b": 10.678, "c": 7.537, "beta": 90}, "sites": [["Sr", "2a", 0.0008, 0, 0], ["Sr", "2a", 0.0001, 0, 0.4998], ["Sr", "2a", 0.5, 0, 0], ["Sr", "4b", 0.2483, 0.2508, 0.0001], ["Ca", "2a", 0.4973, 0, 0.4992], ["Ca", "4b", 0.2497, 0.2497, 0.4996], ["Mn", "2a", 0.2501, 0, 0.2529], ["Mn", "2a", 0.7478, 0, 0.2531], ["Mn", "2a", 0.7477, 0, 0.7467], ["Mn", "4b", 0.4997, 0.249, 0.2531], ["Mn", "4b", 0.4996, 0.2489, 0.747], ["Fe", "2a", 0.25, 0, 0.747], ["O", "2a", 0.2675, 0, 0.0009], ["O", "2a", 0.2306, 0, 0.4985], ["O", "2a", 0.7202, 0, 0.4999], ["O", "2a", 0.7695, 0, 0], ["O", "4b", 0.124, 0.1259, 0.7649], ["O", "4b", 0.1234, 0.3756, 0.2295], ["O", "4b", 0.1235, 0.3756, 0.77], ["O", "4b", 0.1245, 0.1254, 0.2337], ["O", "4b", 0.3709, 0.3721, 0.2786], ["O", "4b", 0.3708, 0.3722, 0.7215], ["O", "4b", 0.375, 0.1247, 0.2801], ["O", "4b", 0.3756, 0.1252, 0.7194], ["O", "4b", 0.5273, 0.2461, 0.4994], ["O", "4b", 0.4802, 0.2508, 0.0001]], "relaxed_in": "r²SCAN+U (U = 1.7 eV on Mn and 2.5 eV on Fe)", "starting_structure": "a calculated one from the Materials Project"}, "values": {"log_moment_slope_with_log_volume": 0.53, "hydrostatic_bulk_modulus_GPa": 180}, "ground_state": {"method": "r²SCAN+U", "program": "dft", "energy_above_hull_meV_per_atom": 43, "magnetic_order": "ferrimagnetic"}, "notes_on_the_results": {"notes": ["With 2% less and more volume (steps of 0.02 in ln V), and the shape and atoms relaxed, in the same magnetic order, the pressure changes by +3.80 and −3.41 GPa, which is a bulk modulus of 180 GPa. Each 1% of volume changes a by 0.31%, b by 0.33% and c by 0.36%, and the angles too.", "The integral of the spin density's size, which is 0.66 μB per atom, changes by −1.01% when squeezed and by +1.11% when stretched, so d ln m/d ln V is 0.53. The net moment changes by −0.044 and +0.118 μB per formula unit.", "Its elastic constants didn't settle whether the structure is mechanically stable, and these results are for it with its symmetry kept.", "The remaining notes are on the crystal's structure and ground state.", "The crystal comes out as a metal with its U, which suits insulators: a U favours moments, and an order of charges or orbitals that would open a gap can be missed."]}, "run_times": {"this_property": ["r²SCAN+U relaxation in a fixed cell, 7 runs (40 atoms, 200 k-points, spin-polarised): from 3.5 min (1 step) to 10 min (5 steps) on 16 vCPUs, summing to 58 min."]}}